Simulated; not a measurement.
{"formula": "Pd3Au13", "space_group": "Amm2", "property": "orbital make-up of the electronic states", "method": {"name": "r²SCAN, with Löwdin's projections of the states", "program": "our DFT code", "known_error": "In our tests on 61 crystals, our DFT code and VASP agreed within 0.05 eV on a centre and 1 point on a share nine times in ten, but another choice of orbitals often changes a share by 10 to 60% of itself, and typically moves a centre by 0.1 eV, or by 0.3 for an early metal's d and 0.7 for a metal's p."}, "notes": ["Our DFT code projects the states on free atoms' orbitals, made orthogonal by Löwdin's method, and our own script averages over energy, so counts and shares are approximate.", "A shell's centre is the mean energy of the middle 80% of its filled states, over all its element's atoms, and its marks are the means around their 10% and 90% points. Its count includes its share of the bonds, so a formally empty shell has one too.", "Energies are from the Fermi level, and states are counted down to −12 eV. A shell may have gaps between its marks, so its centre is a mean and needn't be a level. Weight in a distant band can pull a mark far out, and the centre too.", "Densities of states are of both spins, and are converged to about 5%, except beside narrow peaks and in dips. Those at the Fermi level are averaged over about 0.1 eV, so beside a steep edge they take in its tail.", "These states are calculated without spin–orbit coupling, which would split Au 5d."], "caution": "Some of these results are doubtful; see the notes after them.", "structure": {"cell": {"a": 8.164, "b": 8.043, "c": 8.286}, "sites": [["Pd", "2a", 0, 0, 0], ["Pd", "4c", 0.2502, 0, 0.2523], ["Au", "2a", 0, 0, 0.4985], ["Au", "2b", 0.5, 0, 0.0049], ["Au", "2b", 0.5, 0, 0.5001], ["Au", "4c", 0.2475, 0, 0.7522], ["Au", "4d", 0, 0.2447, 0.2498], ["Au", "4e", 0.5, 0.2477, 0.2523], ["Au", "8f", 0.2475, 0.2475, 0.002]], "relaxed_in": "r²SCAN", "starting_structure": "a calculated one from the Alexandria database"}, "values": {"filled_shells": {"Pd 4d": {"electrons_per_atom": 9.5, "centre_eV": -2.09, "lower_mark_eV": -4.8, "upper_mark_eV": -0.9}, "Au 5d": {"electrons_per_atom": 9.8, "centre_eV": -4.16, "lower_mark_eV": -6.2, "upper_mark_eV": -1.9}}, "states_at_the_fermi_level_per_eV_per_atom": 0.3, "mean_states_per_eV_per_atom_in_ranges_from_the_fermi_level": {"−1.5 to 0 eV": 0.87, "−0.3 to 0 eV": 0.34, "0 to 0.3 eV": 0.28, "0 to 1.5 eV": 0.27}, "shares_at_the_fermi_level_percent": {"Au 5d": 27, "Pd 4d": 20, "the rest": 54}, "states_at_the_fermi_level_per_eV_per_atom_of_its_element": {"Pd 4d": 0.32, "Au 5d": 0.099}}, "ground_state": {"method": "r²SCAN", "program": "our DFT code", "energy_above_hull_meV_per_atom": 6, "magnetic_order": "none"}, "notes_on_the_results": {"notes": ["Within 1.5 eV of the Fermi level the density of states, per eV and atom and averaged over about 0.1 eV, is highest (1.74) at −1.30 eV. Within 1.5 eV of the Fermi level it is lowest (0.25) at +0.40 eV.", "The rest of the states lies in shells that aren't named, such as most elements' outer s, or in no orbital, as between the atoms. At the Fermi level it is so large that the named shells are a poor description. Most metals' empty p shells aren't projected on, so their neighbours' counts and shares take in part of that weight."]}, "run_times": {"this_property": ["Our DFT code, r²SCAN single point with density of states (16 atoms, 180 k-points, 1,152-point k-mesh for the density of states): 4.1 min on 16 vCPUs (Intel Xeon)."]}}